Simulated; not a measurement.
{"formula": "Sc5Ni4Ru", "space_group": "P4/mmm", "property": "plasma frequency and Fermi velocity", "method": {"name": "r²SCAN", "program": "The DFT code and BoltzTraP2 26.3.1", "known_error": "In our tests on 28 metals, its plasma frequencies missed the measured ones by 13% in the median and were mostly too high, most of all in the magnets Fe and FeSn, at 1.7 and 2.6 times the measured."}, "notes": ["BoltzTraP2 interpolated the bands from 840 irreducible k-points. The sums over the Fermi surface are at 300 K, without spin–orbit coupling. The plasma frequency is Drude's, unscreened. All electrons are taken to have one mean free path λ, which isn't calculated. Correlations that make electrons heavier are left out."], "values": {"plasma_frequency_eV": 5.2, "rms_fermi_velocity_1e5_m_per_s": 5.3, "resistivity_times_mean_free_path_1e-16_ohm_m2": 10.2, "lowest_plasma_frequency_eV": 5.0, "highest_plasma_frequency_eV": 5.59, "resistivity_times_mean_free_path_along_best_axis_1e-16_ohm_m2": 9.22, "resistivity_times_mean_free_path_along_worst_axis_1e-16_ohm_m2": 10.8}, "structure": {"cell": {"a": 3.165, "c": 15.719}, "sites": [["Sc", "1a", 0, 0, 0], ["Sc", "2g", 0, 0, 0.1993], ["Sc", "2g", 0, 0, 0.4004], ["Ni", "2h", 0.5, 0.5, 0.1004], ["Ni", "2h", 0.5, 0.5, 0.2975], ["Ru", "1d", 0.5, 0.5, 0.5]], "relaxed_in": "r²SCAN", "starting_structure": "a calculated one from the Alexandria database"}, "ground_state": {"method": "r²SCAN", "program": "dft", "energy_above_hull_meV_per_atom": 5, "magnetic_order": "none"}, "notes_on_the_results": {"notes": ["The plasma frequency is 5.00 eV in the ab plane and 5.59 along c, with a root mean square of 5.20. On their own k-mesh, these sums have 0.58 states per eV and atom at the Fermi level.", "The resistivity times λ is 10.8 × 10⁻¹⁶ Ω m² in the ab plane and 9.22 along c, with a harmonic mean of 10.2."]}, "run_times": {"this_property": ["r²SCAN single point with band energies (10 atoms, 324 k-points, bands at 63 k-points): 16 s on 4 vCPUs (AMD EPYC).", "r²SCAN single point with band energies, 6 runs (10 atoms, 324 k-points): from 10 s (bands at 144 k-points) to 20 s (bands at 320 k-points) on 16 vCPUs (AMD EPYC), summing to 99 s.", "BoltzTraP2, band interpolation and Boltzmann transport, 4 runs (10 atoms): from 7 s (8 bands, 63 irreducible k-points) to 12 s (8 bands, 840 irreducible k-points) on 4 vCPUs (Intel Xeon), summing to 33 s.", "Together these used 30 vCPU-minutes."]}}